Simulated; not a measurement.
{"series": "F going under Ru(10-10)", "what_changes": "the coverage", "about": "These values are gathered from the members' own records, and the series may have further members that aren't given here. A pair of members is compared in the methods that have both. The methods disagree on it if two put it in opposite orders, each by more than any stated margin, and it's otherwise too close to tell if one is within that margin. Signs are counted likewise. A percentage is null where the mean size is within the margin. Agreement between methods doesn't show that they're right.", "quantities": [{"quantity": "the deep state's energy over that on the face, in eV", "methods_and_checks": ["Plane-wave PAW DFT in VASP 6.6.1, with its usual datasets at 450 eV. rev-vdW-DF2 made the structures, from the proposals of the learned potential PET-MAD. RPBE, BEEF-vdW and r²SCAN+rVV10 are single points on those, with all lengths scaled to each one's own lattice. The face is an ideal one, in a small cell with no other defect, and energies are electronic unless they say otherwise. The shallow zone is the first 2 to 3 Å under the face, and the deep one the next as many. The values are for one atom going under, while any others stay on the face. Our check against measurements, mostly quoted ones, had only lone atoms in pure metals, with no halogen and only two on a lattice site. It added the interstitials' zero-point energies. For the deepest H's energy against the enthalpy of solution in the bulk, in 14 cases (H), rev-vdW-DF2 was off by a mean 0.11 eV (24% of their mean size), and by 21% in the changes between them, which met our mark. The first figure is 42% in RPBE, 52% in BEEF-vdW and 23% in r²SCAN+rVV10. For the face's state against the deepest, beside the enthalpy of segregation, in 15 cases (C, S, Si and H), rev-vdW-DF2 was off by a mean 0.29 eV (23% of their mean size), and by 56% in the changes between them, which missed our mark. The first figure is 25% in RPBE, 25% in BEEF-vdW and 30% in r²SCAN+rVV10. Those on a lattice site were off by 0.70 eV (50%) and 0.75 eV (79%), against measurements that we had marked beforehand as weak. For the barriers against measured ones, most of which are of diffusion in the bulk and were set beside the inner hop's, in 15 cases (C, H, N and O), rev-vdW-DF2 was off by a mean 0.24 eV (18% of their mean size), and by 34% in the changes between them, which missed our mark. The first figure is 17% in RPBE, 19% in BEEF-vdW and 19% in r²SCAN+rVV10."], "members": [{"member": "1.4 on each nm²", "note": "The shallow state has one of the film's atoms 1.4 Å off its site, so its energy includes that rearrangement.", "rev-vdW-DF2": 6.55, "RPBE": 6.59, "BEEF-vdW": 6.42, "r²SCAN+rVV10": 6.63}, {"member": "10.1 on each nm²", "rev-vdW-DF2": 5.71, "RPBE": 5.57, "BEEF-vdW": 5.5, "r²SCAN+rVV10": 5.82}], "agreement": {"margin": 0.05, "all methods": {"on_each_member's_sign": {"agree": 2, "disagree": 0}, "on_each_pair's_order": {"agree": 1, "disagree": 0}}, "RPBE against rev-vdW-DF2": {"on_each_member's_sign": {"agree": 2, "disagree": 0}, "on_each_pair's_order": {"agree": 1, "disagree": 0}, "mean_difference": -0.05, "mean_absolute_difference_as_percent_of_the_mean_size": 1.5, "mean_absolute_difference_in_changes_between_members_as_percent_of_their_mean_size": 21.4}, "BEEF-vdW against rev-vdW-DF2": {"on_each_member's_sign": {"agree": 2, "disagree": 0}, "on_each_pair's_order": {"agree": 1, "disagree": 0}, "mean_difference": -0.17, "mean_absolute_difference_as_percent_of_the_mean_size": 2.8, "mean_absolute_difference_in_changes_between_members_as_percent_of_their_mean_size": 9.5}, "r²SCAN+rVV10 against rev-vdW-DF2": {"on_each_member's_sign": {"agree": 2, "disagree": 0}, "on_each_pair's_order": {"agree": 1, "disagree": 0}, "mean_difference": 0.095, "mean_absolute_difference_as_percent_of_the_mean_size": 1.5, "mean_absolute_difference_in_changes_between_members_as_percent_of_their_mean_size": 3.6}}}]}